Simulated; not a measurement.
{"film": "amorphous In–Ga oxide (In:Ga = 1:1)", "defect": "one added H", "method": "Plane-wave PAW DFT in VASP 6.6.1, with the potentials In_d, Ga_d_GW, Zn, O and H, at 450 eV, in a periodic amorphous cell of about 72 metal atoms, made self-consistent at the one k-point (¼, ¼, ¼). Each run begins with a rough one in PBEsol, which in a charged cell gives a BRMIX warning, as it starts from neutral atoms. Every run is a single point at a structure that r²SCAN relaxed in our DFT code, in a cell that a learned potential had quenched. A defect's structure is a minimum from a search about one site. It needn't be the lowest there, nor its charge the stable one. The cell has one defect for about 100 O, and a uniform background cancels any charge. Its O are matched to the perfect film's by the least movement, which also names any vacant site, and a distance from the defect is from the nearest of that site and its H. r²SCAN and LAK are meta-GGAs, and HSE06 is a screened hybrid. A quadrupole coupling, as NMR sees it, is C_Q = eQV_zz/h, where V_zz is the largest principal value in size of the electric field gradient at the nucleus, with the atoms at rest and no spin. η is that tensor's asymmetry, from 0 to 1, and near 1 the sign of C_Q means little. Q is 2.85783 for ²H, −25.58 for ¹⁷O, 772 for ¹¹⁵In, 107 for ⁷¹Ga and 122 for ⁶⁷Zn, in mb (Pyykkö, Mol. Phys. 116, 1328, 2018), the last good to 8%. The cores are frozen, so their polarisation is left out. The atoms described are any H, any hydroxyl's O, the nearest metal to any H on metal and, where electrons are trapped, the nearby metal or pair of metals whose spheres gain most s electrons in r²SCAN. Beside an H, those must also match the metals that hold the electrons in our DFT code. If that leaves no O or no metal, the most changed one is added, which is that within 4 Å whose 1s level the defect moves most, up or down. In, Ga and Zn count as bonded to O within 2.65, 2.35 and 2.5 Å, and to H within 2.45, 2.2 and 2.25, and H to O within 1.3.", "film's_making": "The film is modelled by 8 cubic, periodic and stoichiometric cells of 180 atoms, with no surface and no hydrogen of their own. A learned potential cooled each from a melt, at 10 K/ps from 1,900 to 700 K, at no pressure. r²SCAN relaxed the cells to zero pressure, though a cube keeps a shear stress of about 1 GPa, and aged them: it put a vacancy (neutral, and +2) or a proton at each O, or a hydride beside each metal atom, relaxed, undid that and relaxed again, and kept any form that was over 0.04 eV lower with no O–O or metal–metal bond. A wider search can still find lower ones. A sputtered or ALD film isn't made so, and its structure may differ.", "known_errors": "Against PySCF's r²SCAN with all electrons in 11 small molecules, the gradients at In, Ga and Zn were on average 10 to 12% too small with the usual potentials, and 2 to 4% with semicore ones, which free the next s and p shells. With either they were about 4% too small at O, and 3% too large at H. In four cells of amorphous InGaZnO₄, semicore potentials raised In's by 10%, Ga's by 9% and Zn's by 4%. No value here is corrected for that. In five defects' cells with the usual potentials, a cutoff of 600 eV or four k-points moved an element's in r²SCAN by under 1% on average. No larger cell was tried, and no second code has repeated a film.", "lab_check": "Against seven measured couplings of Zn, Ga and O in crystalline oxides and hydroxides, r²SCAN's median miss was 20%, which misses our bar of 15%, LAK's 20% and HSE06's 18%. r²SCAN's were 20 to 26% too small at three Ga, 43% at the one Zn, and up to 17% too large at three O. With semicore potentials, which we tried afterwards, its median miss was 18%. We found none at In or H, or in a film.", "series": "Quadrupole couplings: added H atoms in amorphous In–Ga oxide (In:Ga = 1:1)", "cell": {"name": "cell 4, site 108", "atoms_with_no_defect": "In36 Ga36 O108", "side_Å": 13.31, "film's_density_g/cm³": 6.02}, "charge": "+1", "hydrogen_is": "a hydroxyl", "atoms_within_4_Å_of_the_defect_or_described_below,_by_their_numbers_in_this_cell,_xyz_in_Å": "H 180: 0.00 0.00 0.00; O 120: 0.70 -0.48 -0.46; Ga 56: 1.64 -1.66 0.73; O 108: -0.65 2.38 0.03; O 177: -1.74 -1.83 -0.49; In 8: -0.35 -1.55 -2.08; O 152: -1.33 0.68 -2.25; Ga 64: -2.08 1.75 -0.92; O 146: 1.44 -0.84 2.35; In 9: 2.10 1.06 1.82; O 161: 2.12 2.14 -0.02; In 11: 2.72 0.64 -1.46; O 101: 0.25 -2.93 1.35; O 87: -3.19 0.69 0.04; Ga 53: 0.62 3.04 -1.09; O 148: 3.27 -0.36 0.31; O 106: 1.77 -0.58 -2.88; O 86: 0.32 1.87 2.87; Ga 50: -3.33 -1.00 -0.64; Ga 49: -1.48 -3.17 0.75; O 93: 1.54 2.19 -2.59; O 78: -1.16 -1.05 3.44; Ga 41: 0.28 -2.29 3.18; O 160: 2.64 -2.96 0.02; Ga 57: -0.59 0.64 3.90", "nuclei": [{"nucleus": "²H of atom 180", "is": "a hydroxyl's H", "neighbours_(and_how_many_O_each_metal_has)": "nearest O at 0.969 and 2.47 Å; its O has Ga at 1.92 Å (5 O), In at 2.21 Å (6 O), In at 2.52 Å (6 O)", "C_Q_MHz": {"r²SCAN": 0.29, "LAK": 0.29, "HSE06": 0.291}, "η": {"r²SCAN": 0.05, "LAK": 0.05, "HSE06": 0.05}}, {"nucleus": "¹⁷O of atom 120", "is": "a hydroxyl's O", "neighbours_(and_how_many_O_each_metal_has)": "Ga at 1.92 Å (5 O), In at 2.21 Å (6 O), In at 2.52 Å (6 O); H at 0.969 Å", "from_the_defect_Å": 0.97, "in_the_perfect_film": "Ga at 1.83 Å (5 O), In at 2.09 Å (6 O), In at 2.24 Å (6 O)", "moved_from_there_Å": 0.17, "in_the_perfect_film_in_r²SCAN": {"C_Q_MHz": 3.76, "η": 0.23}, "C_Q_MHz": {"r²SCAN": -6.69, "LAK": -6.98, "HSE06": -6.64}, "η": {"r²SCAN": 0.41, "LAK": 0.37, "HSE06": 0.43}}, {"nucleus": "⁷¹Ga of atom 56", "is": "the most changed metal within 4 Å", "neighbours": "O at 1.79, 1.83, 1.92, 1.99 and 2.12 Å; nearest metal Ga at 2.88 Å", "from_the_defect_Å": 2.44, "in_the_perfect_film": "O at 1.80, 1.83, 1.85, 2.00 and 2.21 Å; nearest metal Ga at 2.88 Å", "moved_from_there_Å": 0.06, "in_the_perfect_film_in_r²SCAN": {"C_Q_MHz": 26.9, "η": 0.42}, "C_Q_MHz": {"r²SCAN": -29.8, "LAK": -30.0, "HSE06": -30.9}, "η": {"r²SCAN": 0.18, "LAK": 0.18, "HSE06": 0.18}}], "other_atoms_within_4_Å": {"columns": "the atom (and its neighbours), its distance from the defect in Å, C_Q in MHz in the perfect film in r²SCAN, the same here in r²SCAN, LAK and HSE06, and η here in r²SCAN", "rows": ["O 108 (InGa2) 2.47 5.36 4.51 4.21 4.70 0.13", "O 177 (InGa2) 2.57 5.91 5.64 5.25 5.87 0.26", "In 8 (6 O) 2.62 -162 204 202 214 0.93", "O 152 (In3Ga) 2.70 -3.02 -3.10 -2.94 -3.22 0.55", "Ga 64 (4 O) 2.87 12.8 11.9 11.8 12.3 0.35", "O 146 (InGa2) 2.88 4.89 5.26 4.90 5.48 0.36", "In 9 (5 O) 2.97 203 240 238 254 0.82", "O 161 (In3Ga) 3.01 2.12 2.15 2.04 2.28 0.56", "In 11 (6 O) 3.16 -175 197 195 205 0.90", "O 101 (Ga3) 3.24 4.06 4.25 3.94 4.41 0.68", "O 87 (InGa2) 3.26 4.05 3.92 3.53 4.17 0.61", "Ga 53 (5 O) 3.29 -19.0 -19.7 -19.8 -20.5 0.63", "O 148 (In2Ga2) 3.30 3.08 2.81 2.65 2.95 0.81", "O 106 (In3Ga) 3.43 3.16 3.38 3.20 3.50 0.42", "O 86 (In3Ga) 3.45 -2.23 -2.31 -2.14 -2.40 0.60", "Ga 50 (4 O) 3.54 -12.7 -11.6 -11.7 -12.3 0.53", "Ga 49 (4 O) 3.58 -9.4 -9.1 -9.0 -9.4 0.49", "O 93 (In2Ga2) 3.72 3.10 2.68 -2.63 2.67 0.99", "O 78 (InGa2) 3.78 5.17 5.16 4.80 5.38 0.33", "Ga 41 (5 O) 3.93 -13.7 -14.0 -14.1 -14.4 0.45", "O 160 (InGa2) 3.96 5.12 5.10 4.59 5.40 0.41", "Ga 57 (4 O) 3.99 -19.2 -18.7 -18.8 -19.5 0.84"]}, "run_times": ["r²SCAN ground state, with core levels and field gradients, in VASP, 2 runs (180 to 181 atoms): 687 to 800 s each on 16 vCPUs (AMD EPYC, Intel Xeon).", "LAK ground state, with core levels and field gradients, in VASP (181 atoms): 977 s on 16 vCPUs (AMD EPYC).", "HSE06 ground state, with core levels and field gradients, in VASP (181 atoms): 4,308 s on 16 vCPUs (AMD EPYC)."]}